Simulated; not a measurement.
{"subject": "A step of wet etching: the Si–N bond of SiF₃–NHSiH₃, attacked in water by HF, with 6 further water molecules", "context": "The cluster is a free molecule that stands for one site of silicon nitride, with no lattice to hold it. The etchant is met in dilute HF. Clusters and etchants are crossed systematically, so this needn't be a workable etch, and one step's rate isn't a film's etch rate.", "cluster_smiles": "F[Si:1](F)(F)[NH:2][SiH3]", "etchant_smiles": "[FH:3]", "numbered_atoms": "1 is the centre, 2 leaves it, and 3 or an atom like it attacks. Protons on N, O, S and halogens are free to move, so the names are of the starting forms.", "total_charge": 0, "method": {"search": "A learned potential (OrbMol-v2), with a correction for the solvent that we fitted to DFT, searched at random for the complexes, intermediates and saddles, with protons passing directly or by way of the other molecules. It kept only paths on which the named etchant breaks the named bond, though a water may bind the centre too, and which leave the cluster's other bonds whole. So an attack by another of the molecules, on another bond or on a capping group may be faster. Most of that search ran on a quicker network that we taught to copy the potential, which then refined the lowest. All structures are closed shells, so no path by way of radicals, or of the solid's own electrons and holes, was searched.", "structures_and_vibrations": "B3LYP-D4 in PySCF, in a C-PCM continuum of water with SMD's radii (but at least 2 Å for metals), then converged the lowest candidates, followed each saddle downhill to both its ends by relaxations in short steps, and gave the vibrations, by differences of its forces. Its basis is def2-SVP on H to F, and def2-TZVP on heavier atoms without the main groups' f functions, with diffuse functions on N, chalcogens and halogens. Every structure, vibration and energy here is from DFT or beyond. ", "energies": "Final energies are single points by PySCF, in the def2-TZVPD basis with density fitting, in SMD's continuum of water at 25 °C, with SMD18's radii for Br and I and at least 2 Å for each metal. Elements past Kr have def2's scalar-relativistic core potentials, and there is no other relativity, no spin–orbit coupling and no counterpoise correction. The second continuum is C-PCM, with 1.2 times the van der Waals radii (1.32 Å for H, and at least 2.4 Å for metals) and no surface tensions. The values in a vacuum are on the same structures. There most ions with two or more negative charges don't bind their last electrons, which only the basis holds in. CCSD(T) is a composite estimate of its basis limit in a vacuum, with ωB97M-V's solvation energy added: Hartree–Fock in quadruple zeta, MP2's correlation extrapolated from triple and quadruple zeta (both by PySCF), and Psi4's DLPNO-CCSD(T) less its local MP2 in triple zeta, with its normal cut-offs, but for a tight one on pairs and looser ones on triples. The bases are jun-cc-pV(n+d)Z for H, B to F and Al to Cl, cc-pwCVnZ for the d block, and aug-cc-pwCVnZ less its highest diffuse shell for the heavier p block, with core potentials from Cu on. The d block's outer cores and the heavier p block's d shells are correlated, and other cores are frozen. On 14 small reactions of ours, the local approximation was 0.014 eV (0.6% of their mean size) from canonical CCSD(T) on average, and at most 0.04 eV (3%), and bound every complex a little too weakly.", "charges_and_bond_orders": "Charges, Wiberg's bond orders (both in intrinsic atomic orbitals) and frontier levels are ωB97M-V's in SMD. Atoms are numbered by their lines in that point's own structure, and angles are in degrees.", "free_energies": "A free energy adds to each method's energy the zero-point and thermal terms of a rigid rotor and harmonic oscillator, with Grimme's free-rotor entropy for soft modes, at 1 mol/L. Each state is the lowest arrangement that was found for it, with no symmetry number or entropy of conformers, so values are for one bond. Changes of conformer and of hydrogen bonds, the moves of protons away from an intermediate's centre or within the reactants' and products' complexes, and a metal's uptake of water are all taken to be fast.", "barriers_and_rates": "The barrier is the largest rise in free energy along the path, from the separate reactants, their complex, or any intermediate that is reached before that rise's top. B3LYP-D4, with estimated thermal terms, judges which minima off the path are so reached. But where such a minimum seemed deep enough to raise the barrier, and its way in lay within about 30 kJ/mol of that top, ωB97M-V at 25 °C settles it for all methods. Every method's barrier is along the path that is lowest by ωB97M-V, which needn't be its own lowest. Rates are Eyring's, with no tunnelling or recrossing. The continuum is that of pure water at 25 °C at every temperature, which is a rough stand-in for a hot or concentrated bath, and its own entropy is counted in the energy. Bringing molecules together costs a gas's entropy here, so a barrier from the separate reactants probably grows too fast with temperature, by roughly 15 kJ/mol in 100 K, and these rates give no reliable activation energy."}, "known_errors": "These calculations missed their check against measurements, in every method. On 31 measured rates of molecules in water, ωB97M-V's barriers are 13 kJ/mol (17%) off on average, which is over a hundredfold in rate. It orders 49 of 53 clearly different pairs of molecules' rates rightly, but its differences are about as far off as the measured ones are large. Against 19 etch rates of Si, Ge and their compounds, each taken as one site's barrier, it's 27 kJ/mol (30%) off, and orders only 16 of 21 clear pairs rightly, so it doesn't predict selectivities. Its 22 activation energies are 30 kJ/mol (51%) too low on average. No molecule tested an oxidation, fluoride's attack on Si, or any bond of Si or Ge but Si–O, and nothing tested HfO₂, ZrO₂, a low-k film or any III–V compound but AlN. For Si–N bonds, ωB97M-V's barriers are 38 kJ/mol (40%) too low on average against six etch rates of silicon nitride, and they wrongly make it faster than silica in dilute HF. In our own tests, three new searches in place of the one, with an earlier and less thorough way of following them up, moved 102 barriers by 4 kJ/mol (6%) on average, 13 of them by over 10, and by at most 26. Converging and vibrating the structures again in a triple-zeta basis on every atom moved 21 smaller cases' barriers by 1.2 kJ/mol (1.4%) on average, and by at most 4. The forces leave out the grid's response. Adding it, on a finer grid, moved 34 structures' free energies by 0.3 kJ/mol on average (0.4% of a typical barrier), and by at most 3.", "separate_reactants": {"about": "The zero of every level is the cluster alone at 1 mol/L, and the etchant together with its waters at 1 mol/L, each in the continuum.", "cluster": {"centre": "Si2", "centre's_charge": 2.09, "centre's_neighbours": [{"atoms": "Si2–N5", "group": "NH(Si), which leaves", "length_ang": 1.665, "bond_order": 0.86, "charge": -1.22, "hydrogen_bonds_accepted": 0}, {"atoms": "Si2–F1", "group": "F", "length_ang": 1.595, "bond_order": 0.65, "charge": -0.57, "hydrogen_bonds_accepted": 0, "angle_from_the_leaving_atom": 115}, {"atoms": "Si2–F3", "group": "F", "length_ang": 1.59, "bond_order": 0.65, "charge": -0.57, "hydrogen_bonds_accepted": 0, "angle_from_the_leaving_atom": 111}, {"atoms": "Si2–F4", "group": "F", "length_ang": 1.592, "bond_order": 0.65, "charge": -0.57, "hydrogen_bonds_accepted": 0, "angle_from_the_leaving_atom": 113}], "highest_filled_eV": -10.574, "lowest_empty_eV": 0.729, "imaginary_modes_counted_as_real_per_cm": ["52i"]}, "etchant_with_its_waters": {"molecules": "HF + 6 H₂O", "highest_filled_eV": -11.589}}, "mechanism": "associative: the centre takes a new group, and the bond breaks afterwards", "lowest_path_found": [{"point": "the reactants' complex", "molecules": "Si₂H₄NF₃ + F⁻ + H₃O⁺ + 5 H₂O", "free_energy_at_25_C_kJ_per_mol": {"PBE0-D3(BJ)": 33.5, "r²SCAN-D4": 27.8, "LC-ωPBE-D3(BJ)": 35.1, "ωB97M-V in C-PCM": 44.1}, "energy_without_thermal_terms_by_ωB97M-V_kJ_per_mol": -22.4, "centre": "Si2", "centre's_charge": 2.07, "centre's_neighbours": [{"atoms": "Si2–N5", "group": "NH(Si), which leaves", "length_ang": 1.661, "bond_order": 0.87, "charge": -1.23, "hydrogen_bonds_accepted": 0}, {"atoms": "Si2–F1", "group": "F", "length_ang": 1.593, "bond_order": 0.65, "charge": -0.57, "hydrogen_bonds_accepted": 0, "angle_from_the_leaving_atom": 112}, {"atoms": "Si2–F3", "group": "F", "length_ang": 1.599, "bond_order": 0.65, "charge": -0.57, "hydrogen_bonds_accepted": 0, "angle_from_the_leaving_atom": 115}, {"atoms": "Si2–F4", "group": "F", "length_ang": 1.591, "bond_order": 0.65, "charge": -0.57, "hydrogen_bonds_accepted": 0, "angle_from_the_leaving_atom": 113}]}, {"point": "saddle 1", "what": "Between the two ends of its descents, Si2–F7 forms and H18 moves from O10 to O13.", "unstable_mode_per_cm": "32i", "that_mode_mostly_changes": ["Si2–F7"], "free_energy_at_25_C_kJ_per_mol": {"ωB97M-V": 36.3, "PBE0-D3(BJ)": 37.0, "r²SCAN-D4": 29.9, "LC-ωPBE-D3(BJ)": 38.9, "ωB97M-V in C-PCM": 48.9}, "energy_without_thermal_terms_by_ωB97M-V_kJ_per_mol": -23.7, "centre": "Si2", "centre's_charge": 2.06, "centre's_neighbours": [{"atoms": "Si2–N5", "group": "NH(Si), which leaves", "length_ang": 1.675, "bond_order": 0.84, "charge": -1.22, "hydrogen_bonds_accepted": 1}, {"atoms": "Si2–F1", "group": "F", "length_ang": 1.594, "bond_order": 0.65, "charge": -0.57, "hydrogen_bonds_accepted": 0, "angle_from_the_leaving_atom": 110}, {"atoms": "Si2–F3", "group": "F", "length_ang": 1.59, "bond_order": 0.66, "charge": -0.56, "hydrogen_bonds_accepted": 0, "angle_from_the_leaving_atom": 114}, {"atoms": "Si2–F4", "group": "F", "length_ang": 1.593, "bond_order": 0.65, "charge": -0.57, "hydrogen_bonds_accepted": 0, "angle_from_the_leaving_atom": 116}, {"atoms": "Si2–F7", "group": "F", "length_ang": 3.011, "bond_order": 0.04, "charge": -0.65, "hydrogen_bonds_accepted": 3, "angle_from_the_leaving_atom": 67}], "other_changing_bonds": [{"atoms": "O10–H18", "length_ang": 1.031, "bond_order": 0.64}, {"atoms": "O13–H18", "length_ang": 1.535, "bond_order": 0.19}]}, {"point": "intermediate 1", "what": "an adduct", "molecules": "Si₂H₄NF₄⁻ + H₃O⁺ + 5 H₂O", "free_energy_at_25_C_kJ_per_mol": {"ωB97M-V": -13.0, "PBE0-D3(BJ)": -7.1, "r²SCAN-D4": -16.7, "LC-ωPBE-D3(BJ)": -6.6, "ωB97M-V in C-PCM": 2.9}, "energy_without_thermal_terms_by_ωB97M-V_kJ_per_mol": -84.1, "centre": "Si2", "centre's_charge": 1.99, "centre's_neighbours": [{"atoms": "Si2–N5", "group": "NH(Si), which leaves", "length_ang": 1.707, "bond_order": 0.8, "charge": -1.2, "hydrogen_bonds_accepted": 0}, {"atoms": "Si2–F1", "group": "F", "length_ang": 1.647, "bond_order": 0.58, "charge": -0.58, "hydrogen_bonds_accepted": 1, "angle_from_the_leaving_atom": 124}, {"atoms": "Si2–F3", "group": "F", "length_ang": 1.68, "bond_order": 0.53, "charge": -0.64, "hydrogen_bonds_accepted": 0, "angle_from_the_leaving_atom": 94}, {"atoms": "Si2–F4", "group": "F", "length_ang": 1.648, "bond_order": 0.57, "charge": -0.58, "hydrogen_bonds_accepted": 1, "angle_from_the_leaving_atom": 124}, {"atoms": "Si2–F7", "group": "F", "length_ang": 1.751, "bond_order": 0.44, "charge": -0.59, "hydrogen_bonds_accepted": 2, "angle_from_the_leaving_atom": 89}]}, {"point": "saddle 2", "what": "Between the two ends of its descents, H18 moves from O10 to N5.", "unstable_mode_per_cm": "985i", "that_mode_mostly_changes": ["N5–H18", "O10–H18"], "free_energy_at_25_C_kJ_per_mol": {"ωB97M-V": -1.4, "PBE0-D3(BJ)": -1.1, "r²SCAN-D4": -8.3, "LC-ωPBE-D3(BJ)": -1.7, "ωB97M-V in C-PCM": 6.5}, "energy_without_thermal_terms_by_ωB97M-V_kJ_per_mol": -59.4, "centre": "Si2", "centre's_charge": 2.03, "centre's_neighbours": [{"atoms": "Si2–N5", "group": "NH(Si), which leaves", "length_ang": 1.783, "bond_order": 0.63, "charge": -1.08, "hydrogen_bonds_accepted": 1}, {"atoms": "Si2–F1", "group": "F", "length_ang": 1.63, "bond_order": 0.61, "charge": -0.59, "hydrogen_bonds_accepted": 0, "angle_from_the_leaving_atom": 122}, {"atoms": "Si2–F3", "group": "F", "length_ang": 1.697, "bond_order": 0.51, "charge": -0.62, "hydrogen_bonds_accepted": 1, "angle_from_the_leaving_atom": 91}, {"atoms": "Si2–F4", "group": "F", "length_ang": 1.631, "bond_order": 0.61, "charge": -0.59, "hydrogen_bonds_accepted": 0, "angle_from_the_leaving_atom": 119}, {"atoms": "Si2–F7", "group": "F", "length_ang": 1.691, "bond_order": 0.51, "charge": -0.63, "hydrogen_bonds_accepted": 0, "angle_from_the_leaving_atom": 89}], "other_changing_bonds": [{"atoms": "N5–H18", "length_ang": 1.29, "bond_order": 0.43}, {"atoms": "O10–H18", "length_ang": 1.232, "bond_order": 0.41}], "other_imaginary_modes_counted_as_real_per_cm": ["4i"]}, {"point": "intermediate 2", "what": "an adduct", "molecules": "Si₂H₅NF₄ + 6 H₂O", "free_energy_at_25_C_kJ_per_mol": {"ωB97M-V": -22.6, "PBE0-D3(BJ)": -15.0, "r²SCAN-D4": -20.6, "LC-ωPBE-D3(BJ)": -17.0, "ωB97M-V in C-PCM": -18.2}, "energy_without_thermal_terms_by_ωB97M-V_kJ_per_mol": -92.2, "centre": "Si2", "centre's_charge": 2.06, "centre's_neighbours": [{"atoms": "Si2–N5", "group": "NH₂(Si), which leaves", "length_ang": 1.905, "bond_order": 0.49, "charge": -0.97, "hydrogen_bonds_accepted": 0}, {"atoms": "Si2–F1", "group": "F", "length_ang": 1.659, "bond_order": 0.58, "charge": -0.62, "hydrogen_bonds_accepted": 0, "angle_from_the_leaving_atom": 179}, {"atoms": "Si2–F3", "group": "F", "length_ang": 1.626, "bond_order": 0.6, "charge": -0.59, "hydrogen_bonds_accepted": 0, "angle_from_the_leaving_atom": 88}, {"atoms": "Si2–F4", "group": "F", "length_ang": 1.63, "bond_order": 0.59, "charge": -0.58, "hydrogen_bonds_accepted": 1, "angle_from_the_leaving_atom": 89}, {"atoms": "Si2–F7", "group": "F", "length_ang": 1.629, "bond_order": 0.6, "charge": -0.59, "hydrogen_bonds_accepted": 0, "angle_from_the_leaving_atom": 88}], "imaginary_modes_counted_as_real_per_cm": ["12i"]}, {"point": "saddle 3", "what": "Between the two ends of its descents, Si2–O9 forms.", "unstable_mode_per_cm": "52i", "that_mode_mostly_changes": ["Si2–O9"], "free_energy_at_25_C_kJ_per_mol": {"ωB97M-V": -3.7, "PBE0-D3(BJ)": 8.6, "r²SCAN-D4": -0.3, "LC-ωPBE-D3(BJ)": 2.5, "ωB97M-V in C-PCM": 4.6}, "energy_without_thermal_terms_by_ωB97M-V_kJ_per_mol": -71.3, "centre": "Si2", "centre's_charge": 2.03, "centre's_neighbours": [{"atoms": "Si2–N5", "group": "NH₂(Si), which leaves", "length_ang": 1.838, "bond_order": 0.56, "charge": -0.97, "hydrogen_bonds_accepted": 0}, {"atoms": "Si2–F1", "group": "F", "length_ang": 1.688, "bond_order": 0.52, "charge": -0.62, "hydrogen_bonds_accepted": 1, "angle_from_the_leaving_atom": 88}, {"atoms": "Si2–F3", "group": "F", "length_ang": 1.668, "bond_order": 0.55, "charge": -0.63, "hydrogen_bonds_accepted": 0, "angle_from_the_leaving_atom": 88}, {"atoms": "Si2–F4", "group": "F", "length_ang": 1.628, "bond_order": 0.63, "charge": -0.58, "hydrogen_bonds_accepted": 0, "angle_from_the_leaving_atom": 136}, {"atoms": "Si2–F7", "group": "F", "length_ang": 1.623, "bond_order": 0.6, "charge": -0.59, "hydrogen_bonds_accepted": 0, "angle_from_the_leaving_atom": 110}, {"atoms": "Si2–O9", "group": "OH₂", "length_ang": 3.297, "bond_order": 0, "charge": -0.77, "hydrogen_bonds_accepted": 1, "angle_from_the_leaving_atom": 69}], "other_imaginary_modes_counted_as_real_per_cm": ["41i"]}, {"point": "intermediate 3", "what": "an adduct", "molecules": "Si₂H₇NOF₄ + 5 H₂O", "free_energy_at_25_C_kJ_per_mol": {"ωB97M-V": -58.0, "PBE0-D3(BJ)": -44.4, "r²SCAN-D4": -55.7, "LC-ωPBE-D3(BJ)": -54.7, "ωB97M-V in C-PCM": -46.7}, "energy_without_thermal_terms_by_ωB97M-V_kJ_per_mol": -139.2, "centre": "Si2", "centre's_charge": 1.98, "centre's_neighbours": [{"atoms": "Si2–N5", "group": "NH₂(Si), which leaves", "length_ang": 1.958, "bond_order": 0.44, "charge": -0.94, "hydrogen_bonds_accepted": 0}, {"atoms": "Si2–F1", "group": "F", "length_ang": 1.675, "bond_order": 0.54, "charge": -0.63, "hydrogen_bonds_accepted": 0, "angle_from_the_leaving_atom": 178}, {"atoms": "Si2–F3", "group": "F", "length_ang": 1.699, "bond_order": 0.49, "charge": -0.62, "hydrogen_bonds_accepted": 1, "angle_from_the_leaving_atom": 87}, {"atoms": "Si2–F4", "group": "F", "length_ang": 1.681, "bond_order": 0.53, "charge": -0.64, "hydrogen_bonds_accepted": 0, "angle_from_the_leaving_atom": 88}, {"atoms": "Si2–F7", "group": "F", "length_ang": 1.685, "bond_order": 0.51, "charge": -0.63, "hydrogen_bonds_accepted": 0, "angle_from_the_leaving_atom": 89}, {"atoms": "Si2–O9", "group": "OH₂", "length_ang": 1.836, "bond_order": 0.44, "charge": -0.72, "hydrogen_bonds_accepted": 0, "angle_from_the_leaving_atom": 89}]}, {"point": "saddle 4", "what": "Between the two ends of its descents, Si2–N5 breaks and H23 moves from O10 to O11.", "unstable_mode_per_cm": "67i", "that_mode_mostly_changes": ["Si2–N5"], "free_energy_at_25_C_kJ_per_mol": {"ωB97M-V": -19.6, "PBE0-D3(BJ)": -8.3, "r²SCAN-D4": -23.0, "LC-ωPBE-D3(BJ)": -13.1, "ωB97M-V in C-PCM": -1.7}, "energy_without_thermal_terms_by_ωB97M-V_kJ_per_mol": -86.7, "centre": "Si2", "centre's_charge": 2.03, "centre's_neighbours": [{"atoms": "Si2–N5", "group": "NH₂(Si), which leaves", "length_ang": 3.098, "bond_order": 0.05, "charge": -1.01, "hydrogen_bonds_accepted": 0}, {"atoms": "Si2–F1", "group": "F", "length_ang": 1.681, "bond_order": 0.53, "charge": -0.64, "hydrogen_bonds_accepted": 0, "angle_from_the_leaving_atom": 86}, {"atoms": "Si2–F3", "group": "F", "length_ang": 1.705, "bond_order": 0.5, "charge": -0.61, "hydrogen_bonds_accepted": 1, "angle_from_the_leaving_atom": 87}, {"atoms": "Si2–F4", "group": "F", "length_ang": 1.634, "bond_order": 0.59, "charge": -0.61, "hydrogen_bonds_accepted": 0, "angle_from_the_leaving_atom": 177}, {"atoms": "Si2–F7", "group": "F", "length_ang": 1.647, "bond_order": 0.58, "charge": -0.61, "hydrogen_bonds_accepted": 0, "angle_from_the_leaving_atom": 71}, {"atoms": "Si2–O10", "group": "OH", "length_ang": 1.679, "bond_order": 0.67, "charge": -0.86, "hydrogen_bonds_accepted": 1, "angle_from_the_leaving_atom": 74}], "other_changing_bonds": [{"atoms": "O10–H23", "length_ang": 1.516, "bond_order": 0.19}, {"atoms": "O11–H23", "length_ang": 1.033, "bond_order": 0.64}]}, {"point": "the products' complex", "molecules": "SiHOF₄⁻ + SiH₆N⁺ + 5 H₂O", "free_energy_at_25_C_kJ_per_mol": {"ωB97M-V": -59.8, "PBE0-D3(BJ)": -48.6, "r²SCAN-D4": -58.0, "LC-ωPBE-D3(BJ)": -52.6, "ωB97M-V in C-PCM": -53.8}, "energy_without_thermal_terms_by_ωB97M-V_kJ_per_mol": -130.5, "centre": "Si2", "centre's_charge": 2.04, "centre's_neighbours": [{"atoms": "Si2–N5", "group": "NH₃(Si), which leaves", "length_ang": 3.66, "bond_order": 0, "charge": -0.8, "hydrogen_bonds_accepted": 0}, {"atoms": "Si2–F1", "group": "F", "length_ang": 1.69, "bond_order": 0.52, "charge": -0.64, "hydrogen_bonds_accepted": 0}, {"atoms": "Si2–F3", "group": "F", "length_ang": 1.647, "bond_order": 0.57, "charge": -0.59, "hydrogen_bonds_accepted": 1}, {"atoms": "Si2–F4", "group": "F", "length_ang": 1.634, "bond_order": 0.6, "charge": -0.6, "hydrogen_bonds_accepted": 0}, {"atoms": "Si2–F7", "group": "F", "length_ang": 1.709, "bond_order": 0.5, "charge": -0.62, "hydrogen_bonds_accepted": 1}, {"atoms": "Si2–O12", "group": "OH", "length_ang": 1.651, "bond_order": 0.72, "charge": -0.91, "hydrogen_bonds_accepted": 1}]}], "barrier": {"at_25_C_kJ_per_mol": {"ωB97M-V": 38.4, "PBE0-D3(BJ)": 37.0, "r²SCAN-D4": 32.7, "LC-ωPBE-D3(BJ)": 41.6, "ωB97M-V in C-PCM": 48.9}, "range_over_the_methods_kJ_per_mol": 16.2, "that_range_as_percent_of_ωB97M-V's_barrier": 42, "by_ωB97M-V_it_runs": "from intermediate 3 to saddle 4", "its_parts_by_ωB97M-V_kJ_per_mol": {"energy_in_a_vacuum": 64.5, "the_continuum": -12.0, "zero_point_energy": -9.9, "thermal_enthalpy": 1.4, "minus_T_times_entropy": -5.6}, "the_same_rise_by_the_structures'_B3LYP-D4_kJ_per_mol": 36.7}, "rates": [{"celsius": 25, "barrier_by_ωB97M-V_kJ_per_mol": 38.4, "log10_of_the_rate_per_second_with_1_mol_per_L_of_etchant": {"ωB97M-V": 6.1, "PBE0-D3(BJ)": 6.3, "r²SCAN-D4": 7.1, "LC-ωPBE-D3(BJ)": 5.5, "ωB97M-V in C-PCM": 4.2}}, {"celsius": 80, "barrier_by_ωB97M-V_kJ_per_mol": 46.4, "log10_of_the_rate_per_second_with_1_mol_per_L_of_etchant": {"ωB97M-V": 6.0, "PBE0-D3(BJ)": 5.9, "r²SCAN-D4": 6.9, "LC-ωPBE-D3(BJ)": 5.6, "ωB97M-V in C-PCM": 4.1}}], "other_minima": [{"point": "intermediate 4", "what": "an adduct", "molecules": "Si₂H₆NOF₄⁻ + H₃O⁺ + 4 H₂O", "free_energy_at_25_C_kJ_per_mol": {"ωB97M-V": -47.0, "PBE0-D3(BJ)": -37.9, "r²SCAN-D4": -51.2, "LC-ωPBE-D3(BJ)": -45.5, "ωB97M-V in C-PCM": -36.7}, "energy_without_thermal_terms_by_ωB97M-V_kJ_per_mol": -129.2, "centre": "Si2", "centre's_charge": 1.96, "centre's_neighbours": [{"atoms": "Si2–N5", "group": "NH₂(Si), which leaves", "length_ang": 1.974, "bond_order": 0.42, "charge": -0.94, "hydrogen_bonds_accepted": 0}, {"atoms": "Si2–F1", "group": "F", "length_ang": 1.703, "bond_order": 0.51, "charge": -0.61, "hydrogen_bonds_accepted": 1, "angle_from_the_leaving_atom": 177}, {"atoms": "Si2–F3", "group": "F", "length_ang": 1.707, "bond_order": 0.48, "charge": -0.62, "hydrogen_bonds_accepted": 1, "angle_from_the_leaving_atom": 87}, {"atoms": "Si2–F4", "group": "F", "length_ang": 1.692, "bond_order": 0.51, "charge": -0.65, "hydrogen_bonds_accepted": 0, "angle_from_the_leaving_atom": 89}, {"atoms": "Si2–F7", "group": "F", "length_ang": 1.691, "bond_order": 0.52, "charge": -0.64, "hydrogen_bonds_accepted": 0, "angle_from_the_leaving_atom": 87}, {"atoms": "Si2–O10", "group": "OH", "length_ang": 1.767, "bond_order": 0.52, "charge": -0.84, "hydrogen_bonds_accepted": 1, "angle_from_the_leaving_atom": 89}]}], "net_reaction": {"about": "That bond's reaction with the neutral reagent, between separate molecules in the continuum with no explicit water, each at 1 mol/L but for water, which is pure. Against eight measured equilibria, ωB97M-V's net reactions are 28 kJ/mol (109%) too favourable for the four in which HF replaces a borate's OH, and 6 (47%) off on average for the rest. Against the NBS tables (Wagman et al., J. Phys. Chem. Ref. Data 11, Suppl. 2, 1982), ωB97M-V in SMD hydrates a lone HF 14 kJ/mol (43%) too weakly, and a water 4 kJ/mol (16%) too strongly, which by itself makes the side with HF too high.", "smiles": "F + F[Si](F)(F)N[SiH3] >> F[Si](F)(F)F + N[SiH3]", "free_energy_at_25_C_kJ_per_mol": {"ωB97M-V": -42.2, "PBE0-D3(BJ)": -39.2, "r²SCAN-D4": -49.1, "LC-ωPBE-D3(BJ)": -36.0, "CCSD(T)": -45.0, "ωB97M-V in C-PCM": -45.2}, "energy_without_thermal_terms_by_ωB97M-V_kJ_per_mol": -36.1}, "other_saddles_or_held_points": {"about": "These are the structures' own B3LYP-D4 energies, with no thermal terms, above the reactants' complex. None is on the paths above.", "list": [{"between": ["intermediate 4", "intermediate 3"], "is_a_saddle": true, "energy_kJ_per_mol": -82.4, "changing_bonds_ang": ["O–H 1.23", "O–H 1.18"]}, {"between": ["an adduct", "an adduct"], "is_a_saddle": true, "energy_kJ_per_mol": -29.7, "changing_bonds_ang": ["O–H 1.21", "O–H 1.20"]}, {"between": ["intermediate 4", "an adduct"], "is_a_saddle": true, "energy_kJ_per_mol": -24.1, "changing_bonds_ang": ["Si–F 2.54", "F–H 1.05", "O–H 1.34"]}, {"between": ["an adduct", "an adduct"], "is_a_saddle": true, "energy_kJ_per_mol": -23.0, "changing_bonds_ang": ["Si–O 2.66", "F–H 1.07", "O–H 1.30"]}, {"between": ["an adduct", "an adduct"], "is_a_saddle": true, "energy_kJ_per_mol": -22.9, "changing_bonds_ang": ["N–H 1.33", "F–H 1.23", "O–H 1.13", "O–H 1.20"]}, {"between": ["intermediate 1", "an adduct"], "is_a_saddle": true, "energy_kJ_per_mol": -9.7, "changing_bonds_ang": ["Si–O 2.54"]}, {"between": ["intermediate 3", "an adduct"], "is_a_saddle": true, "energy_kJ_per_mol": -3.6, "changing_bonds_ang": ["N–H 1.51", "O–H 1.52", "O–H 1.09", "O–H 1.27", "O–H 1.03", "O–H 1.16"]}, {"between": ["the reactants' complex", "an adduct"], "is_a_saddle": false, "energy_kJ_per_mol": 18.2, "changing_bonds_ang": ["Si–O 3.37"]}]}, "starts_in_the_search": 8090, "series": ["Si–NHSiH₃, with NH₂ or F on the centre, in which what changes is the number of F groups on the centre", "Si–NHSiH₃, with OH or F on the centre, in which what changes is the number of F groups on the centre", "SiF–NHSiH₃, with F or NHSiH₃ on the centre, in which what changes is the number of NHSiH₃ groups on the centre", "SiF₃ bound to N, in which what changes is the group that leaves", "SiF₃ bound to SiH₃ through a bridge, in which what changes is the bridge", "SiF₃–NHSiH₃ with each etchant"], "structures_ang": {"the separate cluster": ["F -2.493 -0.786 0.443", "Si -0.960 -1.150 0.191", "F -0.866 -1.523 -1.352", "F -0.737 -2.488 1.025", "N 0.131 0.044 0.590", "Si 0.981 1.204 -0.412", "H 0.312 0.137 1.595", "H 0.671 2.580 0.040", "H 0.517 0.998 -1.800", "H 2.444 0.985 -0.320"], "the reactants' complex": ["F 1.190 1.014 2.689", "Si 1.559 -0.042 1.556", "F 2.487 -1.106 2.306", "F 0.244 -0.865 1.200", "N 2.240 0.675 0.222", "Si 3.093 2.185 0.049", "F -2.162 -1.613 -1.158", "O -2.290 0.846 2.294", "O 1.320 -0.737 -2.135", "O -1.012 0.409 -1.748", "O 0.092 -3.007 -1.340", "O -0.995 2.032 0.251", "O -3.063 -1.568 1.306", "H 2.049 0.174 -0.664", "H 2.279 3.172 -0.702", "H 4.363 1.967 -0.683", "H 3.372 2.699 1.410", "H -0.074 0.088 -1.937", "H -3.100 1.302 2.569", "H -2.590 -0.041 1.963", "H 1.691 -0.772 -3.029", "H 0.987 -1.652 -1.927", "H -0.989 1.053 -0.951", "H -1.562 -0.474 -1.470", "H -0.802 -2.584 -1.274", "H -0.008 -3.722 -1.986", "H -1.507 1.636 1.009", "H -1.458 2.853 0.026", "H -2.714 -1.622 0.377", "H -2.643 -2.303 1.777"], "saddle 1": ["F 2.864 0.284 1.744", "Si 1.977 0.185 0.423", "F 0.626 0.951 0.758", "F 2.730 1.094 -0.648", "N 1.771 -1.423 0.004", "Si 2.746 -2.835 0.379", "F 0.273 -0.187 -2.032", "O -2.159 0.189 2.534", "O 0.374 2.399 -2.501", "O -1.847 -0.689 -1.076", "O -1.153 3.460 -0.506", "O -1.042 -1.972 1.120", "O -2.799 1.372 0.114", "H 1.237 -1.477 -0.877", "H 3.395 -2.594 1.686", "H 3.775 -3.071 -0.661", "H 1.849 -4.010 0.450", "H -2.241 0.169 -0.660", "H -1.480 0.637 3.062", "H -1.707 -0.592 2.147", "H 1.301 2.664 -2.408", "H 0.370 1.419 -2.344", "H -0.879 -0.442 -1.535", "H -1.629 -1.271 -0.292", "H -1.632 4.216 -0.879", "H -0.586 3.121 -1.246", "H -1.253 -2.897 1.324", "H -0.079 -1.944 0.961", "H -2.219 2.153 -0.077", "H -2.585 1.090 1.036"], "intermediate 1": ["F -0.021 -1.666 -1.371", "Si -0.010 -0.139 -1.990", "F -0.920 -0.651 -3.306", "F -1.276 0.766 -1.447", "N 1.253 0.488 -2.951", "Si 2.717 1.267 -2.441", "F 0.863 0.357 -0.555", "O -3.057 0.002 0.602", "O -1.777 -2.449 0.751", "O -1.392 0.734 2.714", "O -0.270 -1.535 2.624", "O 0.420 2.277 1.372", "O 1.995 -1.097 1.458", "H 1.130 0.392 -3.958", "H 2.469 2.514 -1.674", "H 3.461 1.621 -3.677", "H 3.579 0.386 -1.614", "H 0.578 1.697 0.601", "H -4.002 0.183 0.483", "H -2.612 0.379 -0.180", "H -2.369 -1.662 0.668", "H -1.207 -2.397 -0.038", "H -2.090 0.575 2.038", "H -0.693 -0.584 2.726", "H -0.851 -1.984 1.902", "H 0.650 -1.401 2.199", "H -0.762 1.361 2.273", "H 0.065 3.099 1.001", "H 2.429 -1.906 1.143", "H 1.701 -0.628 0.649"], "saddle 2": ["F -0.520 2.480 3.318", "Si -1.004 1.278 2.330", "F -1.359 2.425 1.131", "F -2.573 0.831 2.350", "N 0.134 0.435 1.247", "Si 1.642 -0.256 1.919", "F -0.665 0.145 3.538", "O 2.237 -0.883 -2.175", "O 0.728 -2.894 -1.009", "O -1.127 -1.527 0.289", "O 0.965 1.462 -1.421", "O -2.795 -0.546 -1.502", "O -1.737 1.946 -1.591", "H 3.147 -0.880 -1.835", "H 1.363 -1.610 2.439", "H 2.597 -0.335 0.793", "H 2.187 0.616 2.981", "H -0.520 -0.560 0.752", "H 2.332 -1.002 -3.134", "H 1.299 -3.374 -0.390", "H 1.311 -2.215 -1.424", "H -0.457 -2.083 -0.212", "H -1.789 -1.185 -0.389", "H 0.352 0.978 0.393", "H 1.573 2.202 -1.563", "H 1.440 0.660 -1.742", "H -3.707 -0.481 -1.182", "H -2.471 0.393 -1.572", "H -1.810 2.215 -0.656", "H -0.773 1.764 -1.683"], "intermediate 2": ["F -1.946 1.129 3.962", "Si -0.917 0.655 2.751", "F -0.053 2.025 2.887", "F -2.141 0.590 1.676", "N 0.274 0.102 1.370", "Si 1.953 -0.391 1.835", "F -0.504 -0.689 3.574", "O 0.989 0.130 -2.670", "O -1.745 -0.412 -2.275", "O -0.834 -1.984 -0.262", "O 0.472 2.018 -0.773", "O 1.667 -2.165 -1.364", "O -2.285 1.971 -0.902", "H 1.344 -0.705 -2.268", "H 1.932 -1.847 2.068", "H 2.844 -0.030 0.715", "H 2.323 0.346 3.059", "H -0.168 -0.690 0.853", "H 1.489 0.273 -3.488", "H -0.833 -0.202 -2.574", "H -2.041 0.416 -1.830", "H -1.288 -1.470 -0.983", "H -1.452 -2.676 0.016", "H 0.336 0.862 0.658", "H 1.087 2.766 -0.769", "H 0.765 1.419 -1.504", "H 1.778 -2.937 -1.938", "H 0.776 -2.272 -0.953", "H -2.508 1.635 -0.019", "H -1.314 2.133 -0.851"], "saddle 3": ["F 2.244 -0.353 1.560", "Si 2.358 -0.948 -0.016", "F 2.283 -1.545 -1.572", "F 2.224 -2.460 0.571", "N 1.189 0.376 -0.524", "Si 1.919 1.957 -1.058", "F 3.890 -0.437 -0.175", "O 0.129 -1.393 3.094", "O -0.756 -1.888 0.524", "O -0.508 1.430 1.447", "O -0.518 -0.195 -2.744", "O -2.779 1.830 -0.027", "O -2.600 -0.706 -1.022", "H 0.533 0.634 0.258", "H 2.699 2.479 0.079", "H 0.780 2.829 -1.398", "H 2.765 1.669 -2.231", "H -1.362 1.603 0.978", "H -0.258 -0.831 3.782", "H 0.939 -0.933 2.804", "H -0.580 -1.710 1.477", "H -0.633 -2.842 0.418", "H -0.709 0.730 2.088", "H 0.582 0.060 -1.318", "H -1.355 -0.365 -2.250", "H -0.679 0.623 -3.238", "H -3.590 1.957 0.488", "H -2.845 0.916 -0.397", "H -2.014 -1.200 -0.389", "H -3.351 -1.287 -1.210"], "intermediate 3": ["F 3.162 -0.526 -0.983", "Si 1.938 -0.561 0.160", "F 1.262 -1.953 -0.542", "F 2.863 -1.468 1.232", "N 0.482 -0.647 1.466", "Si 0.494 0.503 2.855", "F 2.432 0.898 0.846", "O -2.151 -0.475 0.177", "O 0.864 0.439 -0.943", "O -2.381 2.213 0.636", "O 0.246 -2.893 -2.901", "O 0.047 2.823 -0.397", "O -1.113 -0.622 -2.354", "H 0.501 -1.604 1.838", "H 0.291 1.871 2.352", "H -0.639 0.114 3.727", "H 1.765 0.343 3.585", "H -2.370 1.231 0.519", "H -1.930 -0.611 -0.773", "H -2.865 -1.098 0.381", "H 0.587 1.388 -0.695", "H 0.137 0.025 -1.495", "H -2.434 2.353 1.593", "H -0.437 -0.588 0.985", "H 0.779 -2.666 -2.112", "H 0.864 -2.840 -3.647", "H -0.839 2.670 0.031", "H 0.592 3.240 0.288", "H -1.422 -0.102 -3.112", "H -0.723 -1.459 -2.717"], "saddle 4": ["F -2.565 1.481 -0.500", "Si -2.351 -0.186 -0.447", "F -1.920 -1.835 -0.479", "F -3.917 -0.507 -0.106", "N 0.576 0.401 -1.273", "Si 0.710 2.014 -1.863", "F -2.242 -0.194 -2.090", "O 1.814 0.942 2.256", "O 1.865 -2.586 -0.015", "O -1.475 -0.058 0.980", "O 0.602 -1.278 1.783", "O 0.075 -2.868 -2.015", "O -0.542 2.345 1.976", "H 0.617 -0.371 -1.937", "H 2.054 2.395 -2.391", "H -0.261 2.196 -2.969", "H 0.403 2.950 -0.754", "H 1.259 -2.722 -0.793", "H -0.720 -2.544 -1.541", "H 1.033 1.546 2.226", "H -1.280 0.856 1.291", "H -0.499 3.072 1.334", "H -0.274 -0.882 1.403", "H 2.603 -2.055 -0.353", "H 1.099 -1.793 1.040", "H 1.161 -0.452 2.017", "H 2.194 1.048 3.142", "H -0.125 -3.784 -2.258", "H -0.970 2.722 2.761", "H 1.078 0.148 -0.425"], "the products' complex": ["F 1.706 2.201 0.577", "Si 0.055 2.416 0.285", "F -0.260 2.024 1.854", "F 0.334 3.987 -0.069", "N 1.867 -0.756 0.066", "Si 3.608 -0.251 0.197", "F -1.615 2.708 0.065", "O -3.963 1.336 -0.206", "O 0.022 -0.822 2.254", "O 0.905 -3.177 -1.070", "O -2.141 -0.127 -1.604", "O 0.097 1.220 -0.852", "O -1.336 -2.162 0.135", "H 1.272 -0.032 -0.405", "H 3.894 0.607 -0.967", "H 3.773 0.443 1.485", "H 4.389 -1.503 0.155", "H 1.405 -0.890 0.990", "H -4.610 1.873 -0.689", "H 0.074 -1.201 3.145", "H -1.648 -1.460 -0.479", "H -0.167 0.125 2.381", "H 0.035 -2.885 -0.692", "H 0.780 -3.171 -2.031", "H -2.348 -0.302 -2.534", "H -0.753 0.844 -1.189", "H -2.925 0.342 -1.226", "H -3.220 1.944 -0.014", "H -0.939 -1.682 0.893", "H 1.708 -1.650 -0.455"], "intermediate 4": ["F 2.450 -0.768 0.580", "Si 1.730 0.751 0.856", "F 0.751 0.582 -0.533", "F 2.618 1.004 2.274", "N 0.909 2.532 1.083", "Si -0.803 2.592 1.652", "F 2.924 1.518 -0.063", "O -0.908 -1.900 0.990", "O 0.139 -2.461 -3.014", "O 0.408 0.059 1.802", "O -1.082 -0.066 -2.384", "O -2.819 -1.074 -0.552", "O 0.975 -2.876 -0.445", "H 0.996 3.024 0.186", "H -1.230 4.006 1.502", "H -0.844 2.223 3.078", "H -1.638 1.738 0.792", "H 0.843 -2.325 -3.665", "H -3.331 -0.365 -0.130", "H -0.226 -2.372 0.381", "H -0.387 -1.053 1.344", "H 1.612 -2.169 -0.212", "H 0.645 -0.084 2.729", "H -0.300 -1.583 -2.920", "H -0.413 0.303 -1.768", "H -1.284 0.637 -3.019", "H -1.679 -1.575 0.406", "H -2.308 -0.634 -1.277", "H 0.747 -2.733 -1.399", "H 1.506 3.068 1.726"]}, "run_times": ["search by a learned potential (OrbMol-v2) plus a model of solvation (30 atoms): 931 s on 32 vCPUs (Intel Xeon).", "convergence of saddles, with the descents to their ends, by B3LYP-D4 in C-PCM water, in PySCF, 13 runs (30 atoms): 254 to 1,159 s each on 16 vCPUs (AMD EPYC, Intel Xeon).", "relaxation of the lowest candidates by B3LYP-D4 in C-PCM water, in PySCF, 6 runs (30 atoms): 376 to 567 s each on 16 vCPUs (AMD EPYC, Intel Xeon).", "vibrations by B3LYP-D4 in C-PCM water, in PySCF, 10 runs (30 atoms): 603 to 920 s each on 32 vCPUs (AMD EPYC).", "def2-TZVPD single points in PySCF, in four functionals in SMD water, and in ωB97M-V also in C-PCM and a vacuum, 17 runs (30 atoms): 681 to 1,353 s each on 8 vCPUs (AMD EPYC, Intel Xeon).", "search by a learned potential (OrbMol-v2) plus a model of solvation, 4 runs (2 to 10 atoms): 11 to 213 s each on 4 vCPUs (AMD EPYC, Intel Xeon).", "relaxation of the lowest candidates by B3LYP-D4 in C-PCM water, in PySCF, 5 runs (2 to 20 atoms): 12 to 271 s each on 4 vCPUs (AMD EPYC, Intel Xeon).", "vibrations by B3LYP-D4 in C-PCM water, in PySCF, 4 runs (2 to 10 atoms): 7 to 110 s each on 4 vCPUs (AMD EPYC).", "search by a learned potential (OrbMol-v2) plus a model of solvation (20 atoms): 680 s on 16 vCPUs (Intel Xeon).", "vibrations by B3LYP-D4 in C-PCM water, in PySCF (20 atoms): 299 s on 16 vCPUs (Intel Xeon).", "def2-TZVPD single points in PySCF, in four functionals in SMD water, and in ωB97M-V also in C-PCM and a vacuum, 5 runs (2 to 20 atoms): 11 to 288 s each on 4 vCPUs (AMD EPYC, Intel Xeon)."]}